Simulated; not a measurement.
{"material": "amorphous SiO₂/largely crystalline HfO₂ with an oxide layer of 75% Li and 25% Pr", "family": "dipole layers between amorphous silica and largely crystalline hafnia", "design": {"dopant": "Pr", "codopant": "Li", "share": 75}, "added_cations_1e14_per_cm2": {"Li": 5.44, "Pr": 1.81}, "method": "Learned potentials made this structure. NEP89 quenched the two films, and PET-MAD relaxed them, and then, with every mass set to 25 u, melted the middle of the stack at 5000 K, held it at 3200 K for 4.5 ps, cooled it to 1400 K in 9 ps and then to 100 K, and relaxed it. r²SCAN in our DFT code at 500 eV (PAW, Γ point, dipole correction) then relaxed it for up to 12 steps, towards 0.12 eV/Å. Atoms tagged 0 stayed where the potentials put them, and those tagged 2 moved as one body. The undoped stacks' and crystalline oxides' values were calculated beforehand in our DFT code, with the same PAW files. A threshold shift is the vacuum step of a blank, which is the same stack with a layer of HfO₂, less this stack's. The learned potential is poor for open 4f shells, so it melted La in place of Pr, and only the DFT relaxation tells the two apart. There Pr is trivalent, with its 4f electrons held in the core, so their levels are left out of the gap.", "check_against_measurements": "This method missed its check: for six elements, differences between mean shifts were 0.32 V off, where 0.25 was allowed and predicting no change gives 0.44. That supports a large change's direction, and not its size. The other quantities are unchecked. No measured shift was compared for Li. No measured shift was compared for Pr.", "limits": "There is no silicon channel, gate metal or fixed charge, and the layer was put at the interface by hand. The potentials have no explicit long-range electrostatics. PET-MAD's energies favour large dipoles more than r²SCAN's do, so it probably exaggerates differences between layers. The slab's free faces can set its gap. The melt's height is fixed by an assumed volume for each oxide, which the added thickness mostly repeats.", "note": "This is one small glass. Its step scatters from glass to glass by 0.6 to 1.2 V, depending on the layer, so only the mean of many is a prediction. A state's shares are as our DFT code divides it among the atoms, and another division would give other shares.", "caution": "Some of these results are doubtful; see the notes after them.", "zero_of_the_shifts": "The blank only adds HfO₂ to HfO₂, which should shift nothing, yet its vacuum step lies 0.26 ± 0.05 V from that of the stack with no layer, for an unknown cause. So the zero of these shifts is unsure by about that much, and those from the blank were mostly more negative than the measured ones.", "threshold_shift_of_all_cells_V": {"mean": -0.906, "standard_error": 0.068, "cells": 128, "mean_from_the_stack_with_no_layer": -0.641}, "r2SCAN": {"vacuum_step_hafnia_less_silica_eV": -0.034, "slab_gap_eV": 4.178, "highest_filled_state_shares": {"Si": 0.0, "O": 0.95, "Hf": 0.04, "Li": 0.0, "Pr": 0.0}, "lowest_empty_state_shares": {"Si": 0.3, "O": 0.67, "Hf": 0.0, "Li": 0.02, "Pr": 0.0}, "threshold_shift_V": -1.798, "largest_force_left_eV_per_angstrom": 0.101, "dopants": {"Li": {"effective_coordination_number": 3.1, "oxygen_bond_angstrom": 1.96, "share_of_its_oxygens_on_Si": 0.56, "share_of_its_oxygens_on_Hf": 0.5}, "Pr": {"effective_coordination_number": 5.86, "oxygen_bond_angstrom": 2.43, "share_of_its_oxygens_on_Si": 0.55, "share_of_its_oxygens_on_Hf": 0.55}}, "Si_O_Si_bridges": 42, "oxygens_on_one_Si": 12, "O_O_bonds": 0}, "structure_from_the_learned_potentials": {"cell_angstrom": [10.5, 10.5, 28.0], "elements": "Si O O O O Si O Si O O O O O O O O Si O O O O Si Si O Si Si Si Si O O O O O O O O O Si O O O Si Si O O O Si O Si Si Si Si O O Si O O O O O O O Si Si O O Si Si O Si O O Hf O O O Hf O O Hf O Hf Hf Hf O O O Hf Hf Hf O O O O O O O O O O O Hf O Hf Hf O O O Hf Hf O Hf O Hf O O O O O Hf Hf O O O O O Hf O O O O Hf Hf O Hf O O O O O O O Hf Hf Li Li O O Pr Li Li O Li O Pr O Li O", "tags": "11111001100110100000000001110111011111111100100110011011011010110000000121211111112121121212121212212222112111111121222221222111221221112222122211111111111111", "positions_angstrom": [[9.801, 7.702, 10.958], [7.289, 5.368, 11.981], [7.054, 10.204, 12.816], [0.862, 7.908, 10.466], [4.049, 10.447, 10.389], [8.188, 0.898, 6.821], [1.486, 5.811, 5.172], [4.279, 0.83, 11.776], [1.639, 5.999, 12.118], [5.612, 6.841, 7.168], [10.018, 4.666, 8.431], [8.608, 3.711, 10.317], [1.612, 7.859, 13.983], [2.063, 1.444, 7.792], [8.898, 8.94, 10.354], [3.98, 1.221, 5.843], [5.26, 0.381, 6.414], [0.76, 6.857, 7.487], [5.217, 0.581, 8.014], [10.128, 4.132, 5.925], [8.543, 2.496, 7.147], [6.962, 6.324, 7.967], [1.515, 7.2, 6.081], [6.756, 0.891, 6.009], [4.861, 9.972, 9.122], [2.06, 6.756, 10.772], [9.453, 2.324, 10.596], [7.083, 1.317, 12.611], [9.312, 0.175, 5.846], [2.991, 1.843, 11.722], [0.456, 5.444, 14.204], [3.424, 7.548, 10.915], [3.102, 7.544, 6.295], [9.935, 7.47, 12.566], [7.014, 7.721, 13.141], [4.145, 10.338, 13.022], [6.271, 9.332, 9.746], [1.433, 1.32, 11.674], [1.47, 0.312, 10.237], [10.07, 1.557, 9.223], [6.793, 5.577, 9.432], [7.053, 6.107, 13.422], [1.259, 4.335, 5.885], [4.125, 8.691, 8.429], [1.839, 5.66, 9.612], [7.865, 5.227, 7.101], [2.407, 1.551, 6.161], [8.101, 5.709, 14.538], [0.752, 6.719, 13.281], [0.943, 5.465, 8.308], [9.067, 4.085, 7.18], [7.805, 9.144, 9.146], [5.701, 1.616, 11.725], [0.387, 9.993, 7.711], [7.194, 9.122, 14.007], [6.889, 2.027, 14.065], [1.448, 0.438, 5.466], [8.383, 1.572, 11.605], [8.438, 9.495, 14.948], [7.754, 7.709, 8.4], [0.372, 2.54, 11.387], [8.077, 10.421, 8.166], [7.996, 5.199, 10.536], [4.682, 4.713, 14.894], [0.643, 8.482, 5.528], [5.111, 9.277, 6.089], [0.287, 9.986, 6.088], [4.492, 8.036, 6.973], [2.027, 2.975, 5.428], [0.948, 0.635, 8.712], [1.867, 4.512, 7.388], [5.693, 3.996, 15.984], [8.466, 9.714, 21.29], [8.356, 4.349, 17.083], [4.585, 9.707, 22.776], [5.974, 2.816, 18.442], [9.737, 1.148, 18.685], [6.031, 1.027, 16.544], [8.483, 1.009, 17.082], [2.046, 6.219, 17.604], [8.31, 7.978, 17.276], [4.799, 7.892, 18.714], [0.632, 0.952, 22.387], [2.327, 9.656, 17.358], [7.351, 0.965, 21.007], [8.608, 6.181, 19.188], [0.927, 8.151, 17.483], [5.883, 0.96, 22.4], [9.561, 4.686, 15.424], [3.223, 6.198, 21.296], [3.442, 9.62, 19.128], [1.776, 9.7, 22.814], [5.768, 6.163, 18.32], [4.586, 6.201, 22.778], [3.369, 6.289, 19.2], [1.778, 6.197, 22.814], [1.032, 0.587, 13.011], [7.031, 6.213, 22.828], [1.781, 2.698, 22.814], [0.537, 2.877, 18.67], [4.636, 4.457, 20.812], [0.634, 7.95, 22.391], [4.632, 0.955, 20.815], [0.633, 4.45, 22.39], [2.111, 2.539, 17.53], [3.526, 1.013, 17.248], [4.589, 2.709, 22.769], [1.866, 2.495, 15.58], [7.312, 2.586, 16.097], [9.753, 7.834, 18.662], [3.493, 5.752, 15.376], [5.027, 1.053, 18.567], [3.083, 4.377, 17.526], [9.773, 4.504, 18.664], [9.878, 0.964, 20.803], [3.528, 2.582, 19.208], [9.883, 7.958, 20.807], [4.636, 7.949, 20.818], [9.836, 9.713, 22.761], [5.882, 4.46, 22.402], [8.469, 6.213, 21.296], [3.966, 3.543, 14.074], [7.354, 7.961, 21.01], [7.032, 2.711, 22.822], [7.028, 9.711, 22.819], [9.013, 9.741, 19.136], [4.778, 4.403, 18.66], [5.97, 9.56, 18.307], [2.105, 0.95, 20.999], [9.837, 6.208, 22.769], [8.648, 2.767, 19.247], [8.467, 2.714, 21.291], [3.222, 9.701, 21.297], [0.629, 6.155, 19.007], [7.448, 9.734, 16.755], [3.53, 7.848, 17.116], [9.88, 4.462, 20.806], [2.109, 7.948, 21.006], [7.353, 4.467, 21.012], [2.105, 4.449, 21.001], [0.957, 0.574, 17.76], [9.839, 2.71, 22.763], [5.884, 7.957, 22.405], [3.221, 2.701, 21.292], [5.236, 7.659, 10.805], [7.476, 6.16, 17.598], [6.026, 9.073, 15.191], [5.537, 5.782, 13.923], [3.869, 7.976, 14.554], [2.469, 9.222, 10.677], [0.32, 1.801, 14.544], [0.466, 4.96, 16.88], [1.221, 9.656, 14.126], [9.168, 6.316, 10.39], [4.044, 1.375, 14.901], [2.7, 9.838, 15.426], [2.2, 4.24, 14.63], [9.184, 2.833, 15.085]]}, "structure_after_r2SCAN": {"cell_angstrom": [10.5, 10.5, 28.0], "elements": "Si O O O O Si O Si O O O O O O O O Si O O O O Si Si O Si Si Si Si O O O O O O O O O Si O O O Si Si O O O Si O Si Si Si Si O O Si O O O O O O O Si Si O O Si Si O Si O O Hf O O O Hf O O Hf O Hf Hf Hf O O O Hf Hf Hf O O O O O O O O O O O Hf O Hf Hf O O O Hf Hf O Hf O Hf O O O O O Hf Hf O O O O O Hf O O O O Hf Hf O Hf O O O O O O O Hf Hf Li Li O O Pr Li Li O Li O Pr O Li O", "tags": "11111001100110100000000001110111011111111100100110011011011010110000000121211111112121121212121212212222112111111121222221222111221221112222122211111111111111", "positions_angstrom": [[9.775, 7.686, 10.924], [7.284, 5.277, 11.949], [6.972, 10.179, 12.646], [0.838, 7.891, 10.438], [3.999, 10.454, 10.345], [8.188, 0.898, 6.821], [1.486, 5.811, 5.172], [4.232, 0.898, 11.685], [1.565, 5.957, 12.06], [5.612, 6.841, 7.168], [10.018, 4.666, 8.431], [8.573, 3.689, 10.232], [1.582, 7.86, 13.861], [2.063, 1.444, 7.792], [8.889, 8.94, 10.34], [3.98, 1.221, 5.843], [5.26, 0.381, 6.414], [0.76, 6.857, 7.487], [5.217, 0.581, 8.014], [10.128, 4.132, 5.925], [8.543, 2.496, 7.147], [6.962, 6.324, 7.967], [1.515, 7.2, 6.081], [6.756, 0.891, 6.009], [4.861, 9.972, 9.122], [2.047, 6.755, 10.76], [9.421, 2.314, 10.539], [7.013, 1.299, 12.484], [9.312, 0.175, 5.846], [2.94, 1.897, 11.611], [0.381, 5.446, 14.143], [3.402, 7.56, 10.961], [3.102, 7.544, 6.295], [9.88, 7.463, 12.528], [6.93, 7.694, 12.938], [4.106, 10.416, 12.936], [6.266, 9.343, 9.746], [1.396, 1.348, 11.624], [1.431, 0.3, 10.233], [10.07, 1.56, 9.176], [6.777, 5.567, 9.411], [6.981, 6.096, 13.326], [1.259, 4.335, 5.885], [4.125, 8.691, 8.429], [1.878, 5.676, 9.577], [7.865, 5.227, 7.101], [2.407, 1.551, 6.161], [8.011, 5.766, 14.478], [0.699, 6.707, 13.222], [0.943, 5.465, 8.308], [9.067, 4.085, 7.18], [7.794, 9.146, 9.144], [5.666, 1.647, 11.569], [0.387, 9.993, 7.711], [7.124, 9.092, 13.83], [6.788, 1.977, 13.94], [1.448, 0.438, 5.466], [8.343, 1.549, 11.517], [8.367, 9.464, 14.77], [7.754, 7.709, 8.4], [0.325, 2.558, 11.342], [8.077, 10.421, 8.166], [7.974, 5.172, 10.497], [4.58, 4.672, 14.705], [0.643, 8.482, 5.528], [5.111, 9.277, 6.089], [0.287, 9.986, 6.088], [4.492, 8.036, 6.973], [2.027, 2.975, 5.428], [0.948, 0.635, 8.712], [1.867, 4.512, 7.388], [5.582, 3.942, 15.792], [8.387, 9.666, 21.123], [8.24, 4.297, 16.934], [4.506, 9.659, 22.609], [5.881, 2.772, 18.236], [9.65, 1.1, 18.523], [5.93, 0.974, 16.374], [8.393, 0.964, 16.915], [1.938, 6.17, 17.467], [8.231, 7.936, 17.101], [4.716, 7.841, 18.553], [0.553, 0.904, 22.22], [2.238, 9.62, 17.209], [7.272, 0.917, 20.839], [8.518, 6.139, 19.016], [0.846, 8.104, 17.335], [5.804, 0.912, 22.233], [9.453, 4.654, 15.3], [3.144, 6.15, 21.128], [3.361, 9.574, 18.968], [1.698, 9.652, 22.647], [5.674, 6.12, 18.141], [4.507, 6.153, 22.61], [3.284, 6.253, 19.035], [1.699, 6.149, 22.647], [1.0, 0.598, 12.946], [6.952, 6.165, 22.661], [1.702, 2.65, 22.646], [0.441, 2.823, 18.522], [4.557, 4.409, 20.645], [0.555, 7.902, 22.224], [4.553, 0.907, 20.648], [0.554, 4.402, 22.223], [2.021, 2.5, 17.39], [3.436, 0.976, 17.118], [4.51, 2.661, 22.602], [1.798, 2.467, 15.444], [7.213, 2.549, 15.976], [9.662, 7.788, 18.499], [3.394, 5.695, 15.211], [4.942, 1.001, 18.417], [2.99, 4.34, 17.38], [9.672, 4.45, 18.513], [9.8, 0.916, 20.636], [3.455, 2.545, 19.047], [9.804, 7.911, 20.64], [4.557, 7.902, 20.651], [9.757, 9.666, 22.594], [5.803, 4.412, 22.235], [8.39, 6.165, 21.128], [3.875, 3.516, 13.863], [7.275, 7.914, 20.843], [6.953, 2.663, 22.655], [6.949, 9.663, 22.652], [8.924, 9.692, 18.965], [4.688, 4.362, 18.498], [5.88, 9.504, 18.125], [2.026, 0.902, 20.832], [9.758, 6.16, 22.602], [8.551, 2.714, 19.074], [8.388, 2.666, 21.124], [3.143, 9.653, 21.13], [0.543, 6.107, 18.868], [7.375, 9.69, 16.588], [3.45, 7.802, 16.944], [9.801, 4.414, 20.639], [2.03, 7.9, 20.838], [7.274, 4.419, 20.844], [2.026, 4.401, 20.833], [0.862, 0.53, 17.588], [9.76, 2.662, 22.596], [5.806, 7.909, 22.237], [3.142, 2.654, 21.125], [5.238, 7.739, 10.985], [7.389, 6.13, 17.427], [5.964, 9.012, 15.012], [5.448, 5.784, 13.782], [3.814, 7.919, 14.525], [2.443, 9.238, 10.796], [0.237, 1.759, 14.444], [0.359, 4.892, 16.756], [1.208, 9.652, 14.04], [9.139, 6.299, 10.36], [3.995, 1.368, 14.815], [2.653, 9.825, 15.303], [2.109, 4.177, 14.442], [9.084, 2.814, 14.92]]}, "notes_on_the_results": {"known_limit": "Where our DFT code holds a lanthanide's 4f shell in the core, it uses pslibrary's PAW files with an added f projector. That projector was set by agreement with VASP, so a repeat in VASP isn't wholly independent. "}, "run_times": ["melt and quench of 2 cells with the learned potential PET-MAD, 64 runs (158 atoms): 2,025 to 6,160 s each on 4 vCPUs (AMD EPYC, Intel Xeon).", "r²SCAN relaxation in our DFT code, 128 runs (158 atoms): 114 to 981 s each on 16 vCPUs (AMD EPYC, Intel Xeon).", "HSE06 single point in our DFT code, 4 runs (158 atoms): 711 to 928 s each on 16 vCPUs (Intel Xeon)."]}